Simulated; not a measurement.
{"formula": "La3Ni2O7", "space_group": "Cmcm", "property": "magnetocrystalline anisotropy and orbital moments", "method": {"name": "r²SCAN with spin–orbit coupling, by second variation with a local stand-in for r²SCAN's exchange–correlation kernel in the spins' response", "program": "dft", "known_error": "On 20 ferromagnetic metals in our tests, given their measured structures and orders, it had the measured easy direction for 15 and the anisotropy constant within a factor of two for 10, but another order can reverse its sign."}, "notes": ["These values belong to the calculated collinear order, which may well not be the real one, and another order would have others.", "The finest k-mesh has 1,512 points, with 168 empty bands and a smearing of 0.1 eV.", "An element's sites are numbered as they come in the structure.", "The remaining notes are on the crystal's structure and ground state.", "r²SCAN+U can choose the wrong magnetic order, or give one to a crystal that really has none."], "caution": "The crystal's structure or ground state is in some doubt; see the notes after the results.", "structure": {"cell": {"a": 20.246, "b": 5.532, "c": 5.43}, "sites": [["La", "4c", 0, 0.2512, 0.25], ["La", "8g", 0.1796, 0.239, 0.25], ["Ni", "8g", 0.0973, 0.748, 0.25], ["O", "4c", 0, 0.6854, 0.25], ["O", "8e", 0.0871, 0, 0], ["O", "8e", 0.3915, 0, 0], ["O", "8g", 0.2038, 0.7969, 0.25]], "relaxed_in": "r²SCAN+U (U = 2.4 eV on Ni)", "starting_structure": "a measured one from the Crystallography Open Database"}, "values": {"anisotropy_constant_MJ_per_m3": null}, "ground_state": {"method": "r²SCAN+U", "program": "dft", "energy_above_hull_meV_per_atom": 5, "magnetic_order": "ferromagnetic", "kind_of_order_is_decided_in_this_method": false}, "notes_on_the_results": {"notes": ["None of the figures below is given as a value, since it is an oxide or a halide that comes out as a metal, which is often false and then spoils the anisotropy.", "Spin–orbit coupling is added to the collinear state by second variation. In r²SCAN the spin moments within atomic spheres are Ni 1.31, O1 0.06, O4 0.05 μB. This calculation leaves out the U, so its moments and gap differ from the ground state's. The net spin moment gives μ₀M = 0.23 T.", "The easiest direction comes out as a. Spins along b cost 0.0307 meV per magnetic atom more, and along c, the hardest, 0.0787. The barrier between the first two is K = 0.065 MJ/m³, to within about 0.001 from the k-points and their smearing.", "Orbital moments within atomic spheres, in second variation, with the spins along a and then along b, and positive where parallel to the atom's spin: Ni 0.054 and 0.062 μB.", "The remaining notes are on the crystal's structure and ground state.", "The magnetic order is undecided, since the lowest states are too close to rank with confidence.", "The ground state's Fermi level lies about 1.4 eV below a gap of about 0.6 eV, with 2 holes between them for every 24 atoms.", "The crystal comes out as a metal with its U, which suits insulators: a U favours moments, and an order of charges or orbitals that would open a gap can be missed."]}, "run_times": {"this_property": ["r²SCAN single point with force-theorem magnetic anisotropy, 2 runs (24 atoms, 189 k-points, spin-polarised): 97 s and 3.5 min (1,512-point k-mesh for the non-self-consistent bands) on 16 vCPUs (AMD EPYC).", "pymatgen, Ewald sums of magnetic dipoles: 1 s on 4 vCPUs (Intel Xeon).", "Together these used 81 vCPU-minutes."]}}